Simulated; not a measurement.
{"material": "amorphous Si₃N₄", "defect": "S in place of N", "method": "These results are calculated by density functional theory, in the hybrid HSE06 unless a key names another functional. The film is modelled by 6 periodic cells, with no surface, which were chosen from 32 for a low energy, a wide gap and few dangling bonds. First learned NEP potentials quenched them from the melt at about 20 K/ps and a chosen density, with springs against gas molecules, and the learned PET-MAD-S 1.6 annealed those. r²SCAN then aged each by keeping whichever of over 100 local disturbances lowered it, and r²SCAN+rVV10 relaxed it to zero stress. Plain r²SCAN then relaxed its atoms once more. Each site is a random N atom of a cell. The film only relaxes about the defect, and isn't melted or annealed with it, so an impurity that was there during growth may be bonded otherwise. Our plane-wave PAW DFT code relaxed each charge at fixed volume and spin, first in r²SCAN (500 eV) from distorted starts and from the neighbouring charges' structures, and then in HSE06 (450 eV) from the best of those, at Γ. Spin–orbit coupling and zero-point motion are left out. Charged cells have Kumagai and Oba's correction, and vertical levels that of Gake et al., both in our own code, with the film's dielectric constants from perturbation theory in r²SCAN, at Γ in one to three of its cells.", "known_error": "In our tests, mostly on vacancies, H and main-group guests in oxides and nitrides, a site's thermodynamic level in HSE06 moved by 0.05 eV in VASP at the same structures (root mean square), by 0.2 in a cell four times as large, and by 0.2 with 60% more starts, which moved a mean of six sites by 0.1. Most hardly moved, and a few by 1 eV or more. Those starts moved HSE06's vertical levels by 0.4 eV, and formation energies in both HSE06 and r²SCAN by 0.2, apart from two sites in Si₃N₄. Where we compared them, HSE06's gaps of such cells lay from about 1.5 eV under measured ones (SiO₂ and AlN) to about 1 over (Nb₂O₅), so whether a level near an edge is in a real film's gap isn't settled.", "check_against_measurements": "We found no measured level of an identified defect in an amorphous nitride. In HSE06, eleven vertical levels in amorphous oxides were 0.9 eV from measured absorption, photoemission and detrapping energies (root mean square), which misses our bar of 0.6, though an absorption also has the attraction that these leave out. The error in a change was 1.2 eV, against 2.1 for predicting none. HSE06's thermodynamic levels in two silicate glasses failed against redox potentials in melts: under 80% of pairs were in order, and changes were worse than predicting none. A melt compensates each charge and these cells don't, and the errors follow the defect's charge, by about 1 eV for each unit.", "warnings": ["Some of these results are doubtful; see the notes after them."], "definitions": "A level is the Fermi level at which two relaxed charges are equal in energy, whatever barrier lies between them. A vertical level keeps the atoms of its first charge, and has no attraction between electron and hole. Each method's edges are its own highest filled and lowest empty levels of the same cell with nothing added. They can be tail states, and they and the film's own traps can lie on the miscoordinated atoms that a fast quench leaves. U is the level at which a charge gains an electron less that at which it loses one. It is given only at sites where every carrier is on or beside the defect, so its mean needn't be the difference of the mean levels. A carrier counts as spread if under about half of it lies in a sphere of 15 atoms' volume. So small a cell can't hold a shallow, hydrogen-like state. A state with no unpaired electron is spin-restricted. Each method has its own state of each charge, which is the lowest that it found, except that one with a spread carrier has to be 0.7 eV lower to count, and one with a carrier trapped elsewhere 0.5 eV. Charges that weren't tried can be lower, as the film itself can trap further carriers. A bond is any contact within 0.45 Å of the covalent radii's sum that no third atom bridges at over 80°. Formation energies have the Fermi level at the method's own valence edge, and exchange atoms with orthorhombic S₈ and N₂ molecules. They leave out what the glass itself gained, where undoing the defect shows a gain. An atom's spin or share is that in its Voronoi cell.", "charges_tried": ["+2", "+1", "0", "−1"], "site": "4 of 6", "place_angstrom": [7.47, 2.34, 8.16], "bonds_of_the_N_that_was_there_in_r2scan": "Si at 1.72, Si at 1.72, Si at 1.80 Å", "the_host_cells_atoms_by_number_of_bonds_in_r2scan": {"N": {"2": 3, "3": 56, "4": 5}, "Si": {"4": 46, "5": 2}}, "structure_before_relaxing_made_from_the_r2scan_host": {"lattice_angstrom": [[10.895, -0.11, -0.23], [-0.111, 10.593, 0.037], [-0.231, 0.037, 10.568]], "positions_angstrom": {"N1": [8.18, 4.23, 0.93], "N2": [6.52, 0.1, 9.46], "N3": [7.82, 9.2, 4.79], "N4": [3.16, 2.53, 0.58], "N5": [0.16, 4.86, 8.09], "N6": [5.73, 0.32, 6.84], "N7": [5.23, 3.56, 2.25], "N8": [5.9, 0.13, 4.06], "N9": [1.57, 10.33, 7.78], "N10": [7.11, 6.58, 0.59], "N11": [5.29, 4.15, 7.15], "N12": [2.09, 9.65, 10.44], "N13": [7.27, 9.54, 2.02], "N14": [4.32, 7.58, 6.56], "N15": [3.23, 3.65, 5.17], "N16": [2.48, 4.24, 2.72], "N17": [1.25, 0.19, 2.22], "N18": [9.86, 2.35, 6.88], "N19": [9.54, 6.27, 9.98], "N20": [8.59, 1.46, 0.4], "N21": [4.88, 6.47, 9.06], "N22": [1.02, 7.09, 6.51], "N23": [9.58, 3.28, 4.01], "N24": [4.81, 5.26, 4.49], "N25": [6.9, 1.74, 2.34], "N26": [1.92, 1.7, 6.45], "N27": [6.91, 8.38, 7.76], "N28": [8.71, 10.39, 7.96], "N29": [4.51, 9.2, 8.72], "N30": [4.66, 8.19, 0.63], "N31": [4.71, 6.1, 1.79], "N32": [8.92, 7.16, 2.11], "N33": [7.29, 5.13, 8.63], "N34": [2.18, 9.92, 4.8], "N35": [9.76, 3.53, 9.56], "N36": [10.87, 2.75, 1.55], "N37": [7.17, 5.26, 3.31], "N38": [8.37, 8.78, 10.25], "N39": [5.85, 2.62, 10.38], "N40": [7.79, 4.11, 5.99], "N41": [1.22, 1.8, 4.05], "N42": [1.27, 2.48, 8.97], "N43": [5.33, 8.03, 3.6], "N44": [9.33, 7.93, 6.5], "N45": [3.6, 4.05, 9.38], "N46": [-0.28, 8.82, 8.97], "N47": [2.66, 8.55, 2.48], "N48": [1.31, 4.8, 0.21], "N49": [10.42, 10.21, 5.78], "N50": [2.99, 6.85, 4.39], "N51": [9.47, 0.51, 3.03], "N52": [5.72, 2.46, 4.88], "N53": [2.82, 5.52, 7.28], "N54": [0.02, 5.5, 2.73], "N55": [2.38, 7.81, 8.79], "N56": [3.78, 1.49, 3.0], "N57": [8.13, 1.24, 5.53], "N58": [3.88, 1.31, 8.79], "N59": [9.49, 5.95, 4.81], "N60": [0.95, 4.51, 5.32], "N61": [0.29, 7.95, 4.06], "N62": [0.25, 8.2, 1.18], "N63": [6.75, 6.78, 5.57], "Si64": [7.53, 9.54, 8.91], "Si65": [2.08, 3.61, 10.06], "Si66": [6.29, 0.96, 5.51], "Si67": [5.5, 5.11, 2.94], "Si68": [5.27, 7.87, 7.98], "Si69": [10.62, 7.15, 2.35], "Si70": [8.03, 5.71, 1.96], "Si71": [4.94, 7.01, 5.02], "Si72": [5.34, 6.65, 0.23], "Si73": [1.35, 0.1, 6.06], "Si74": [7.65, 8.09, 6.18], "Si75": [7.79, 5.53, 4.99], "Si76": [4.2, 5.05, 8.19], "Si77": [5.13, 0.16, 8.33], "Si78": [10.46, 7.28, 5.35], "Si79": [6.63, 3.06, 1.33], "Si80": [-0.21, 3.17, 8.38], "Si81": [4.85, 3.74, 5.55], "Si82": [8.1, 0.59, 1.91], "Si83": [1.75, 2.88, 5.28], "Si84": [2.38, 0.58, 3.5], "Si85": [2.02, 8.28, 4.08], "Si86": [7.11, 1.65, 9.69], "Si87": [3.44, 8.7, 9.91], "Si88": [10.62, 5.05, 9.49], "Si89": [6.99, 3.97, 7.55], "Si90": [8.9, 2.9, 5.45], "Si91": [9.89, 9.35, 7.28], "Si92": [9.53, 2.9, 0.5], "Si93": [7.93, 5.56, 10.0], "Si94": [7.91, 8.21, 1.15], "Si95": [9.12, -0.08, 4.68], "Si96": [0.98, 4.37, 1.87], "Si97": [1.35, 9.15, 8.96], "Si98": [4.19, 7.75, 2.26], "Si99": [2.68, 7.22, 7.19], "Si100": [3.54, 2.98, 2.14], "Si101": [11.0, 1.32, 2.58], "Si102": [2.93, 5.1, 4.26], "Si103": [5.48, 1.63, 3.37], "Si104": [6.51, 9.3, 3.63], "Si105": [1.56, 9.36, 1.39], "Si106": [1.18, 5.39, 6.84], "Si107": [2.27, 1.35, 8.1], "Si108": [10.42, 4.69, 4.07], "Si109": [8.53, 1.32, 7.27], "Si110": [9.9, 7.98, 10.1], "Si111": [4.21, 2.55, 9.93], "S112": [7.47, 2.34, 8.16]}}, "gap_in_hse06_ev": 4.14, "gap_in_r2scan_ev": 3.26, "levels": [{"charges": "+2/+1", "above_valence_edge_in_hse06_ev": 0.5, "below_conduction_edge_in_hse06_ev": 3.64, "above_valence_edge_in_r2scan_ev": -0.05}, {"charges": "+1/0", "above_valence_edge_in_hse06_ev": 2.49, "below_conduction_edge_in_hse06_ev": 1.65, "above_valence_edge_in_r2scan_ev": 1.84, "notes_on_hse06": ["Here a carrier lies mainly on the film's atoms beyond the defect's first neighbours at charge 0, in a trap that the film has anyway or that the defect made."]}, {"charges": "0/−1", "above_valence_edge_in_hse06_ev": 2.32, "below_conduction_edge_in_hse06_ev": 1.81, "above_valence_edge_in_r2scan_ev": 1.73, "notes_on_hse06": ["Here a carrier lies mainly on the film's atoms beyond the defect's first neighbours at charge 0 and −1, in a trap that the film has anyway or that the defect made."]}, {"charges": "+1/−1", "above_valence_edge_in_hse06_ev": 2.41, "below_conduction_edge_in_hse06_ev": 1.73, "above_valence_edge_in_r2scan_ev": 1.78, "notes_on_hse06": ["Here a carrier lies mainly on the film's atoms beyond the defect's first neighbours at charge −1, in a trap that the film has anyway or that the defect made."]}], "vertical_levels": [{"from_charge": "+2", "to_charge": "+1", "above_valence_edge_in_hse06_ev": 1.61, "below_conduction_edge_in_hse06_ev": 2.52}], "states_in_hse06": [{"charge": "+2", "unpaired_electrons": 1, "carriers": "on or beside the defect", "lowest_of_the_charges_tried_at_fermi_levels": "below 0.50 eV", "formation_energy_in_r2scan_ev": 1.68, "correction_included_in_hse06_ev": 0.89, "bonds_of_the_added_S": "Si at 2.10, Si at 2.10 Å", "atoms_with_most_spin": [{"atom": "N6", "spin": 0.52, "from_the_added_atom_angstrom": 2.5, "bonds": "Si at 1.63, Si at 1.66 Å"}, {"atom": "S112", "spin": 0.35}], "unpaired_electrons_tried_in_either_method": [1], "starts": {"HSE06": 1, "r²SCAN": 16}, "largest_force_ev_per_angstrom": 0.035, "relaxed_positions_of_atoms_that_moved_over_0.15_angstrom": {"N2": [6.49, -0.05, 9.58], "N6": [6.01, 0.48, 7.03], "N11": [5.29, 4.48, 7.02], "N33": [7.37, 5.28, 8.53], "N39": [5.81, 2.48, 10.54], "N40": [7.82, 4.15, 5.85], "N63": [6.98, 6.5, 5.85], "Si71": [4.52, 7.05, 4.91], "Si75": [7.93, 5.5, 4.8], "Si86": [7.05, 1.46, 9.97], "Si89": [6.91, 5.06, 7.01], "Si102": [2.79, 5.06, 4.27], "Si109": [8.65, 1.19, 7.21], "S112": [7.21, 2.43, 8.11]}}, {"charge": "+1", "unpaired_electrons": 0, "lowest_of_the_charges_tried_at_fermi_levels": "above 0.50 eV and below 2.41 eV", "formation_energy_in_r2scan_ev": 1.63, "correction_included_in_hse06_ev": 0.23, "bonds_of_the_added_S": "Si at 2.04, Si at 2.07 Å", "other_minima": [{"uncorrected_energy_over_this_in_hse06_ev": 0.16, "unpaired_electrons": 0}], "unpaired_electrons_tried_in_either_method": [0], "starts": {"HSE06": 2, "r²SCAN": 10}, "largest_force_ev_per_angstrom": 0.016, "relaxed_positions_of_atoms_that_moved_over_0.15_angstrom": {"N2": [6.49, -0.04, 9.53], "N11": [5.29, 4.48, 7.03], "N33": [7.4, 5.42, 8.5], "N39": [5.79, 2.46, 10.55], "N40": [7.81, 4.16, 5.84], "N63": [6.96, 6.51, 5.82], "Si71": [4.54, 7.04, 4.93], "Si75": [7.93, 5.51, 4.79], "Si86": [7.05, 1.47, 9.93], "Si89": [6.91, 5.08, 7.0], "S112": [7.32, 2.53, 8.2]}}, {"charge": "0", "unpaired_electrons": 1, "carriers": "some trapped elsewhere in the film", "formation_energy_in_r2scan_ev": 3.47, "bonds_of_the_added_S": "Si at 2.05, Si at 2.07 Å", "atoms_with_most_spin": [{"atom": "Si79", "spin": 0.48, "from_the_added_atom_angstrom": 4.0, "bonds": "N at 1.70, N at 1.70, N at 1.74 Å"}, {"atom": "N1", "spin": 0.14, "from_the_added_atom_angstrom": 3.8, "bonds": "Si at 1.72, Si at 1.79, Si at 1.81 Å"}], "other_minima": [{"uncorrected_energy_over_this_in_hse06_ev": 0.07, "unpaired_electrons": 1}, {"uncorrected_energy_over_this_in_hse06_ev": 0.55, "unpaired_electrons": 1}, {"uncorrected_energy_over_this_in_hse06_ev": 1.3, "unpaired_electrons": 1}], "unpaired_electrons_tried_in_either_method": [1], "starts": {"HSE06": 4, "r²SCAN": 21}, "largest_force_ev_per_angstrom": 0.021, "relaxed_positions_of_atoms_that_moved_over_0.15_angstrom": {"N1": [8.55, 4.48, 0.74], "N2": [6.5, -0.01, 9.57], "N6": [5.86, 0.23, 6.93], "N7": [5.05, 3.46, 2.5], "N11": [5.29, 4.49, 7.04], "N19": [9.67, 6.36, 9.85], "N20": [8.57, 1.51, 0.56], "N25": [6.84, 1.73, 2.49], "N33": [7.41, 5.43, 8.51], "N39": [5.73, 2.43, 10.6], "N40": [7.8, 4.16, 5.84], "N52": [5.65, 2.43, 5.01], "N63": [6.97, 6.52, 5.83], "Si71": [4.57, 7.02, 4.93], "Si75": [7.93, 5.51, 4.79], "Si79": [6.43, 3.06, 1.52], "Si86": [7.03, 1.51, 9.98], "Si89": [6.92, 5.09, 7.03], "Si93": [8.07, 5.66, 9.92], "S112": [7.3, 2.56, 8.24]}}, {"charge": "−1", "unpaired_electrons": 0, "carriers": "some trapped elsewhere in the film", "lowest_of_the_charges_tried_at_fermi_levels": "above 2.41 eV", "formation_energy_in_r2scan_ev": 5.2, "correction_included_in_hse06_ev": 0.23, "bonds_of_the_added_S": "Si at 2.10, Si at 2.10, Si at 2.20 Å", "trapped_pairs": [{"what": "a pair of electrons", "mainly_on": [{"atom": "Si79", "share": 0.3, "from_the_added_atom_angstrom": 4.1, "bonds": "N at 1.73, N at 1.75, N at 1.78 Å"}, {"atom": "N1", "share": 0.12, "from_the_added_atom_angstrom": 4.0, "bonds": "Si at 1.73, Si at 1.76, Si at 1.79 Å"}]}], "unpaired_electrons_tried_in_either_method": [0, 2], "starts": {"HSE06": 2, "r²SCAN": 31}, "largest_force_ev_per_angstrom": 0.027, "relaxed_positions_of_atoms_that_moved_over_0.15_angstrom": {"N1": [8.65, 4.5, 0.77], "N6": [5.78, 0.18, 6.87], "N7": [4.97, 3.34, 2.57], "N11": [5.26, 4.38, 7.09], "N19": [9.65, 6.37, 9.82], "N33": [7.36, 5.37, 8.61], "N39": [5.71, 2.48, 10.58], "N52": [5.63, 2.42, 5.02], "N56": [3.69, 1.34, 3.05], "N60": [0.85, 4.42, 5.4], "Si67": [5.61, 4.97, 2.8], "Si79": [6.38, 3.22, 1.49], "Si82": [8.06, 0.68, 2.04], "Si86": [7.0, 1.52, 10.06], "Si89": [6.95, 4.44, 7.39], "Si93": [8.07, 5.66, 9.99], "Si100": [3.38, 2.84, 2.22], "Si102": [3.05, 5.11, 4.12], "Si109": [8.65, 1.22, 7.17], "S112": [7.24, 2.4, 8.17]}}], "notes_on_the_results": {"warnings": ["In Si₃N₄, in both HSE06 and r²SCAN, a longer search lowered a few sites of defects in place of N by 2 eV or more, as the network rebonded about them, so these formation energies are the least settled."]}}